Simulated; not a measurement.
{"formula": "HoOCl", "space_group": "P4/nmm", "property": "electronic permittivity and Born charges", "method": {"name": "HSE06 perturbation theory, with the ions held, on the structure from r²SCAN", "program": "our DFT code", "known_error": "In our tests of HSE06 on 19 crystals without moments, the electronic permittivity was typically 2% from the measured one, and at worst 35% too low, but no tested crystal had 4f in the core."}, "notes": ["The indices and the reflectance, at normal incidence, hold well below the gap and above the vibrations, and the polarisability is by Clausius and Mossotti's relation. A single permittivity is a mean over directions, and the single index and the reflectance follow from the mean electronic permittivity. The principal indices are listed lowest first, and the birefringence is their spread.", "Tensors have x along a and y in the plane of a and b, and a Born tensor is that of the atom at its site's listed position, with a row for each direction of the field.", "The structure's stability wasn't tested in HSE06.", "The remaining notes are on the crystal's structure and ground state.", "A real form can lie above another if it is made at high pressure or temperature. DFT can also misrank two forms, as r²SCAN puts rutile above anatase, and hcp Co above bcc.", "Ho is calculated as trivalent, with its 4f electrons held in the core, so their moment and levels are left out. Its PAW file is pslibrary's, regenerated with an added f projector that was set by agreement with VASP.", "The gap in r²SCAN is usually too narrow, but the 4f levels that are left out, above all Pr's and Tb's, can really lie inside a wide gap, and make the real one narrower still."], "structure": {"origin_choice": 2, "cell": {"a": 3.851, "c": 6.69}, "sites": [["Ho", "2c", 0.25, 0.25, 0.1661], ["O", "2a", 0.75, 0.25, 0], ["Cl", "2c", 0.25, 0.25, 0.6309]], "relaxed_in": "r²SCAN", "starting_structure": "a measured one from the Crystallography Open Database"}, "values": {"electronic_permittivity": 3.89, "refractive_index": 1.97, "principal_refractive_indices": [1.932, 1.992, 1.992], "birefringence": 0.06, "reflectance_below_the_gap": 0.107, "electronic_polarisability_Å3_per_formula_unit": 5.81, "electronic_permittivity_tensor": [[3.97, 0, 0], [0, 3.97, 0], [0, 0, 3.73]], "born_charges_e": [{"site": "Ho", "mean": 3.9, "tensor": [[4.11, 0, 0], [0, 4.11, 0], [0, 0, 3.46]]}, {"site": "O", "mean": -2.53, "tensor": [[-2.75, 0, 0], [0, -2.75, 0], [0, 0, -2.1]]}, {"site": "Cl", "mean": -1.37, "tensor": [[-1.37, 0, 0], [0, -1.37, 0], [0, 0, -1.36]]}]}, "ground_state": {"method": "r²SCAN", "program": "our DFT code", "energy_above_hull_meV_per_atom": 24, "magnetic_order_without_4f_moments": "none"}, "notes_on_the_results": {"notes": ["The remaining notes are on the crystal's structure and ground state.", "The crystal lies 24 meV per atom above another structure of this formula, one built by analogy with a form of DyOCl, in space group R-3m."]}, "run_times": {"this_property": ["Our DFT code, HSE06 single point (6 atoms, 36 k-points): 13 s on 16 vCPUs (AMD EPYC).", "Our DFT code, HSE06 DFPT permittivity and Born charges with their ground state (6 atoms, 36 k-points, 144-point k-mesh for the field's response in a reduced basis, 600-point k-mesh for the sum of the electric susceptibility, 18-point k-mesh for the exact exchange in that response): 4.3 min on 16 vCPUs (AMD EPYC).", "Together these used 73 vCPU-minutes."]}}